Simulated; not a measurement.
{"formula": "Y3ScO6", "space_group": "Cmc2_1", "property": "point defect", "of": {"defect": "Sc on Y's site", "site": ["Y", "8b", 0.1998, 0.3874, 0.053]}, "method": {"name": "HSE06 supercell at one k-point, with the atoms held where r²SCAN left them after a search in PBEsol, and corrected for its size", "program": "VASP 6.6.1, with our DFT code for the band gap and the permittivities, and pydefect 0.10.1 for the correction"}, "notes": ["An electron that might trap itself beside it wasn't sought.", "The remaining notes are on the crystal's structure and ground state.", "The gap in r²SCAN is typically 20 to 30% too narrow, by our tests."], "caution": "Some of these results are doubtful; see the notes after them.", "values": {"stable_charges": null, "transition_levels": null}, "structure": {"cell": {"a": 8.909, "b": 10.938, "c": 5.533}, "sites": [["Y", "4a", 0, 0.1028, 0], ["Y", "8b", 0.1998, 0.3874, 0.053], ["Sc", "4a", 0, 0.3388, 0.57], ["O", "4a", 0, 0.2775, 0.2254], ["O", "4a", 0, 0.4825, 0.8346], ["O", "8b", 0.1557, 0.2477, 0.7494], ["O", "8b", 0.1608, 0.0147, 0.2743]], "relaxed_in": "r²SCAN", "starting_structure": "a calculated one from the Alexandria database"}, "ground_state": {"method": "r²SCAN", "program": "our DFT code", "energy_above_hull_meV_per_atom": 66, "magnetic_order": "none"}, "notes_on_the_results": {"notes": ["Charges from +2 to −2 were calculated, in a supercell of 80 atoms whose images lie 10.5 Å apart. There, at one mean-value k-point, away from Γ, VASP relaxed 18 defect structures with PBEsol, and then, with r²SCAN, the best at each charge that the defect held. A relaxation stops, often at its first step in the second functional, once it is predicted to gain under 4 meV more in the first or 8 meV in the second, and that gain is counted. One that runs out of steps may have up to 50 meV left. The size correction (after Kumagai and Oba) uses a static permittivity of 14.4 to 17.9 by axis. Of two sites it is on the one that is lowest at a charge of 0, by 0.39 eV in PBEsol. Its other charges were started only there, and on another site its levels may differ.", "VASP then ran HSE06 on three of the defect's structures and on the perfect cell, with the atoms held. Those are the states that were stable in r²SCAN or might become so, with any other spin that lay lowest in PBEsol but that neither of the two could hold, and the hybrid hasn't tested any other charge. The valence-band top is the perfect cell's highest level, moved by r²SCAN's step from its k-point to the true top, and the gap of 5.4 eV is HSE06's by our DFT code.", "Its levels in HSE06 aren't settled, since the study in r²SCAN, with self-interaction taken out, traps a hole on it, and the hybrid binds it less than that study does, and by under 0.6 eV if at all, on a structure from that study.", "Counting from the valence-band top, the study from r²SCAN's energies, in the same gap, has (+2/+1) unsettled at 0.15 eV; (+1/0) at 0.69 eV. That study's energy at a charge of +1 isn't plain r²SCAN's, whose self-interaction tends to spread a carrier. The trapped hole's energy is taken from its orbital, as calculated in the same structure without that carrier. Not all of that study's levels are settled.", "These further numbers aren't settled. By HSE06's own states, at +2, +1 and 0, the metastable (+1/0) lies 0.39 eV above the valence-band top, and (+2/0) lies 0.55 eV above the valence-band top.", "The remaining notes are on the crystal's structure and ground state.", "The crystal lies 66 meV per atom above another structure of this formula, one built by analogy with a form of Ho₃ScO₆, in space group R-3."], "on_the_method": {"known_error": "This sort of defect wasn't checked systematically, but donors' levels deeper than 0.1 eV were 0.3 eV from measured ones on average, and anion vacancies' 0.5 eV."}}, "run_times": {"this_property": ["Our DFT code, r²SCAN single point (20 atoms, 36 k-points): 12 s on 4 vCPUs (AMD EPYC).", "Our DFT code, HSE06 single point with band energies (20 atoms, 36 k-points, bands at 3 k-points): 87 s on 16 vCPUs (AMD EPYC).", "Our DFT code, r²SCAN single point with band energies (20 atoms, 64 k-points, bands at 4 k-points): 14 s on 4 vCPUs (AMD EPYC).", "Our DFT code, r²SCAN DFPT Γ-point phonons, permittivity and Born charges with their ground state (20 atoms, 36 k-points, further k-points of its own for the field's response): 52 s on 16 vCPUs (AMD EPYC).", "pydefect, finite-size charge corrections, 23 runs: 1 to 5 s each on 4 vCPUs, summing to 53 s.", "Its runs, timed or not, include those on the perfect crystal, and the semilocal search for the defect's structures."]}}